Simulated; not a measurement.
{"formula": "Mg2Pd6Pt", "space_group": "P4_2/mnm", "property": "magnetic ground state among collinear orders", "method": {"name": "r²SCAN", "program": "dft", "known_error": "On metals with no moment on V to Ni or in an f shell in our tests, it told rightly whether a magnet has a net moment or is an antiferromagnet in 4 of 7, gave moments to 7 of 18 that have no magnetic order, and made weak magnets' moments several times too large. Its competing phases and elements may have used any of our builds. Put on one zero, their energies agreed within 0.13 meV per atom in nine of ten, but about one magnetic run in fifty ended in another state."}, "notes": ["The moments are spins alone, and a site's is that within a sphere whose radius is about 0.4 of its atom's shortest bond.", "A label such as Pd1 counts that element's sites, in the structure's order.", "The values with spin–orbit coupling rest on a further run, with no atom moved and the spins started along c. All the others leave it out."], "caution": "Some of these results are doubtful; see the notes after them.", "structure": {"cell": {"a": 8.262, "c": 4.004}, "sites": [["Mg", "4f", 0.3349, 0.3349, 0], ["Pd", "4g", 0.3342, 0.6658, 0], ["Pd", "8i", 0.0025, 0.3333, 0], ["Pt", "2a", 0, 0, 0]], "relaxed_in": "r²SCAN", "starting_structure": "a calculated one from the Alexandria database"}, "values": {"magnetic_order": "ferromagnetic", "kind_of_order_is_decided_in_this_method": false, "net_moment_μB_per_formula_unit": 0.51, "magnetisation_T": 0.043, "site_moments_μB": {"Pd1": 0.09, "Pd2": 0.08, "Pt": 0.07}, "spin_polarisation_at_fermi_level_percent": -37, "with_spin_orbit": {"net_spin_moment_μB_per_formula_unit": 0.5}, "without_it_on_the_same_k_points": {"net_spin_moment_μB_per_formula_unit": 0.64}, "list_of_orders": [{"order": "parallel spins", "energy_meV_per_magnetic_atom": -0.9}, {"order": "no moments", "energy_meV_per_magnetic_atom": 0}]}, "ground_state": {"method": "r²SCAN", "program": "dft", "energy_above_hull_meV_per_atom": 4}, "notes_on_the_results": {"notes": ["By their coarse meshes of k-points, the list's energies can be several meV off.", "The polarisation is averaged over about 0.1 eV, and is negative since it favours the minority spin.", "The magnetic order is undecided, since the lowest states are too close to rank with confidence. One of them has no moments, and the values are for another. DFT often gives a metal weak moments that the real one lacks, so this one's may not be real.", "This is the lowest state found from nine collinear starts. The list's distances and energies, per Pd or Pt atom, are from rougher runs with fewer k-points, on the structure relaxed from parallel spins. With the full k-points, and relaxed only where that promised a gain, the best other state lies 0.7 meV per Pd or Pt atom higher."]}}